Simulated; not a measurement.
{"material": "amorphous Sb₃₂As₂₅Te₄₃", "family": "selector and phase-change alloys", "design": {"base": "Te", "second": "Sb", "second_percent": 32, "third": "As", "third_percent": 25, "fourth": null, "fourth_percent": 0}, "nominal_atomic_percent": {"As": 25.0, "Sb": 32.0, "Te": 43.0}, "method": "One cell of this glass, which learned potentials quenched from the melt and DFT then relaxed. One cell's values scatter about the glass's. The melts were cooled under a load, which was chosen to bring six trial glasses near their measured densities. So fast a quench leaves more disorder than a real glass has, and the composition may really crystallise or unmix. VASP then calculated the cells in r²SCAN+rVV10 at one k-point, without spin. A cell counts as relaxed if no force is over 0.15 eV/Å. A learned potential proposes how the ions follow a strain or a field, and directions in which it slides are pinned. That can leave one cell's modulus a fifth too high. The moduli are Voigt's averages, an upper bound. Neighbours are counted within 0.4 Å of the sum of their covalent radii but not across four-membered rings, and their means are over the atoms. The mean bond length averages each kind of bond's median. The formation energy is from the elements' crystals and molecules, whose runs had their own cutoff and k-meshes, with no correction. The electrons' responses are plain r²SCAN's. The spectrum is of independent electrons on a finer mesh, with the empty bands raised by HSE06's shift. Tauc's line is fitted where α is 100,000 to 400,000 per cm. The index is at 1550 nm, from that spectrum alone. The index leaves out the defects' absorption, below the Tauc gap or under 0.25 eV in r²SCAN. A nearly gapless cell's index can be a fifth from the others'.", "check_against_measurements": {"summary": "Against measurements on chalcogenide films and glasses, this method's mean error, and its root-mean-square error in a change, were: density 3% low and 4% (32 cases, and 1 with no value); Young's modulus 14% low and 20% (32 cases); index 7% high and 11% (18 cases); dielectric constant κ 4% high and 24% (8 cases, and 2 with no value); Tauc gap 22% low and 29% (27 cases). Over amorphous materials of all sorts, they were 1% high and 2% for 50 bond lengths, and 1% high and 13% for 53 coordination numbers. Between like materials the Tauc gap did no better than predicting no change. There were too few cases to judge dielectric constant κ. No formation energy or thermal conductivity was compared.", "properties": {"density": {"bar": "met", "least_change_taken_as_resolved": "10%"}, "Young's modulus": {"bar": "missed, with an error in a change of 20%, against a bar of 13% and 44% for predicting no change", "least_change_taken_as_resolved": "22%"}, "refractive index": {"bar": "missed, with an error in a change of 11%, against a bar of 3.5% and 22% for predicting no change", "least_change_taken_as_resolved": "13%"}, "mean bond length": {"bar": "missed, with an error in a change of 2.7% among films, against a bar of 2% and 22% for predicting no change", "least_change_taken_as_resolved": "4%"}, "mean coordination number": {"bar": "missed, with an error in a change of 13% (15% among films), against a bar of 10% and 69% for predicting no change", "least_change_taken_as_resolved": "17%"}}, "failed": {"Tauc gap, between like materials": "an error in a change of 29%, against a bar of 9% and 24% for predicting no change"}}, "atoms_in_the_cell": {"As": 25, "Sb": 31, "Te": 42}, "density_g_per_cm3": 5.737, "youngs_modulus_gpa": 24.62, "mean_coordination": 2.755, "mean_bond_length_angstrom": 2.762, "formation_energy_ev_per_atom": 0.047, "bulk_modulus_gpa": 18.603, "shear_modulus_gpa": 9.621, "failures": [], "structure_from_the_learned_potential": {"cubic_cell_side_angstrom": 14.506, "positions_angstrom": {"As": [[11.415, 9.297, 3.258], [3.201, 5.389, 4.441], [1.326, 3.393, 8.357], [7.04, 4.318, 4.625], [1.037, 5.486, 7.067], [12.231, 4.416, 0.28], [1.443, 7.129, 8.829], [12.651, 11.425, 3.067], [3.717, 3.363, 12.712], [4.474, 2.389, 10.546], [1.74, 2.227, 6.205], [3.058, 13.517, 11.754], [2.398, 1.04, 10.495], [13.97, 13.455, 5.95], [14.412, 11.389, 4.785], [9.825, 13.731, 13.456], [9.473, 10.042, 1.798], [10.892, 6.313, 1.109], [1.528, 2.218, 12.513], [5.663, 2.327, 4.264], [2.459, 5.882, 10.744], [5.406, 8.315, 1.365], [3.551, 4.269, 9.166], [7.727, 3.523, 9.314], [11.456, 12.69, 0.402]], "Sb": [[14.097, 5.929, 13.571], [5.606, 6.564, 4.364], [9.761, 1.59, 0.211], [13.268, 7.051, 10.08], [2.23, 7.088, 2.617], [6.176, 11.423, 10.547], [12.887, 5.357, 6.483], [8.548, 11.973, 8.799], [1.808, 10.156, 11.308], [13.092, 12.11, 8.115], [7.494, 12.563, 14.247], [1.976, 11.852, 3.09], [6.972, 0.532, 7.705], [13.756, 0.776, 1.134], [0.532, 9.148, 6.228], [12.852, 8.128, 1.322], [8.723, 9.981, 5.062], [9.384, 8.164, 10.103], [9.287, 4.417, 7.357], [3.804, 8.371, 7.94], [10.104, 13.024, 2.763], [10.478, 5.229, 3.502], [7.703, 6.183, 13.137], [11.808, 13.927, 11.49], [13.973, 3.54, 2.192], [9.742, 3.199, 11.086], [5.165, 11.509, 6.27], [4.775, 10.071, 13.885], [11.595, 1.106, 7.467], [1.783, 14.15, 7.121], [2.571, 14.209, 14.278]], "Te": [[3.635, 3.335, 2.928], [10.602, 10.833, 10.33], [10.85, 10.24, 14.055], [2.96, 9.1, 4.687], [13.803, 0.15, 9.249], [11.544, 0.986, 2.928], [9.75, 0.549, 9.843], [4.915, 2.308, 6.789], [7.785, 8.949, 12.307], [4.815, 13.18, 8.749], [9.148, 1.981, 5.94], [1.725, 10.909, 8.119], [1.636, 4.612, 0.604], [11.992, 8.009, 7.808], [4.642, 1.66, 14.496], [7.703, 2.695, 12.964], [13.622, 9.36, 11.617], [8.167, 4.134, 2.278], [7.524, 9.563, 7.691], [2.142, 9.114, 14.015], [3.648, 13.563, 4.987], [6.946, 5.816, 10.308], [10.999, 6.567, 11.91], [1.224, 0.125, 3.071], [5.765, 6.415, 7.163], [7.687, 0.006, 1.788], [11.839, 3.901, 8.723], [0.093, 4.103, 11.322], [6.417, 13.861, 11.984], [12.169, 1.88, 12.84], [0.566, 12.663, 12.114], [14.086, 6.842, 3.621], [4.466, 12.39, 1.06], [6.355, 10.494, 3.614], [4.313, 8.076, 10.698], [10.722, 12.786, 6.627], [5.031, 6.292, 14.139], [13.691, 2.527, 5.479], [7.256, 13.299, 5.501], [9.134, 7.143, 5.198], [14.487, 10.866, 1.16], [8.018, 7.778, 1.473]]}}, "structure_relaxed_by_dft": {"cubic_cell_side_angstrom": 14.714, "positions_angstrom": {"As": [[11.619, 9.442, 3.294], [3.167, 5.279, 4.698], [1.289, 3.384, 8.509], [7.072, 4.292, 4.616], [0.948, 5.494, 7.282], [12.347, 4.487, 0.163], [1.384, 7.134, 9.056], [12.894, 11.59, 3.114], [3.713, 3.431, 12.888], [4.417, 2.38, 10.722], [1.722, 2.28, 6.288], [3.069, 13.679, 11.783], [2.311, 1.077, 10.738], [14.232, 13.726, 5.97], [14.688, 11.625, 4.834], [10.054, 13.916, 13.643], [9.687, 10.224, 1.791], [11.073, 6.405, 1.113], [1.499, 2.293, 12.795], [5.694, 2.298, 4.195], [2.506, 5.866, 10.892], [5.655, 8.621, 1.501], [3.55, 4.247, 9.256], [7.72, 3.381, 9.607], [11.724, 12.866, 0.361]], "Sb": [[14.307, 5.928, 13.71], [5.544, 6.51, 4.489], [9.885, 1.552, 0.261], [13.4, 7.122, 10.254], [2.235, 7.081, 2.918], [6.115, 11.488, 10.634], [13.036, 5.39, 6.646], [8.578, 12.09, 9.021], [1.775, 10.163, 11.46], [13.3, 12.486, 8.166], [7.744, 12.699, 14.407], [2.047, 12.092, 3.077], [7.181, 0.685, 7.644], [14.039, 0.768, 1.067], [0.628, 9.432, 6.374], [13.081, 8.176, 1.428], [8.883, 10.109, 5.075], [9.558, 8.381, 10.202], [9.177, 4.56, 7.683], [3.804, 8.314, 8.096], [10.452, 13.172, 2.771], [10.591, 5.271, 3.474], [7.682, 6.402, 13.162], [12.087, 14.201, 11.608], [14.076, 3.566, 2.087], [9.771, 3.179, 11.347], [5.319, 11.928, 6.443], [4.864, 10.2, 14.112], [11.712, 1.295, 7.626], [1.802, 14.416, 7.221], [2.716, 14.269, 14.37]], "Te": [[3.678, 3.409, 2.926], [10.743, 10.963, 10.437], [11.088, 10.385, 14.294], [3.022, 9.182, 4.83], [13.962, 0.329, 9.367], [11.885, 0.888, 2.957], [9.919, 0.62, 10.018], [5.029, 2.354, 6.744], [7.789, 9.161, 12.329], [5.038, 13.564, 8.88], [9.337, 2.277, 5.979], [2.002, 11.043, 8.235], [1.564, 4.643, 0.636], [12.17, 8.097, 7.946], [4.602, 1.67, 14.642], [7.784, 2.559, 13.249], [13.805, 9.359, 11.909], [8.231, 4.314, 2.256], [7.719, 9.749, 7.654], [2.186, 9.341, 14.276], [3.642, 13.819, 5.1], [6.553, 5.564, 10.595], [11.075, 6.907, 12.115], [1.33, 0.176, 3.008], [5.976, 6.525, 7.281], [7.851, 14.642, 1.744], [11.818, 4.1, 8.892], [0.078, 4.112, 11.475], [6.683, 13.904, 12.084], [12.338, 1.878, 13.027], [0.619, 12.716, 12.038], [14.281, 6.993, 3.808], [4.649, 12.577, 0.992], [6.451, 10.585, 3.748], [4.343, 7.992, 10.876], [10.892, 13.14, 6.841], [5.183, 6.503, 14.507], [13.868, 2.579, 5.618], [7.412, 13.602, 5.455], [9.408, 7.197, 5.234], [0.006, 11.033, 1.195], [8.227, 7.995, 1.386]]}}, "run_times": ["melt and quench on a learned NEP in LAMMPS, and an anneal on PET-MAD-S 1.6, 6 runs (98 to 102 atoms): 696 to 871 s each on 4 vCPUs (Intel Xeon).", "r²SCAN+rVV10 relaxation in VASP, 6 runs (98 to 102 atoms): 811 to 1,657 s each on 16 vCPUs (AMD EPYC, Intel Xeon).", "r²SCAN response to a field in VASP, 3 runs (98 to 102 atoms): 1,653 to 4,015 s each on 16 vCPUs (AMD EPYC, Intel Xeon).", "r²SCAN+rVV10 force constants in VASP, 3 runs (98 to 102 atoms): 369 to 1,013 s each on 16 vCPUs (AMD EPYC, Intel Xeon).", "r²SCAN+rVV10 elastic constants in VASP, 6 runs (98 to 102 atoms): 819 to 1,626 s each on 16 vCPUs (AMD EPYC, Intel Xeon).", "HSE06 levels in VASP, 4 runs (98 to 102 atoms): 154 to 227 s each on 16 vCPUs (AMD EPYC, Intel Xeon).", "r²SCAN optical spectrum in VASP, 4 runs (98 to 102 atoms): 540 to 665 s each on 16 vCPUs (AMD EPYC, Intel Xeon).", "r²SCAN response to a field in VASP, with no result: 74 s on 16 vCPUs (AMD EPYC)."]}